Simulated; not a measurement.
{"step": "SiCl3CH2CHCH2* → SiCl2CH2CHCH2* + Cl*", "face": "NiSi₂(111)", "about": "Part of a network of reactions for the thermal atomic layer deposition of NiSi2 on itself. The slab was cut from the crystal at rev-vdW-DF2's lattice (a = 5.437 Å), and is 10.9 Å thick, with its lowest 50% of atoms held and Si outermost. In rev-vdW-DF2 it had the lowest surface energy of 18 endings of 9 low-index faces that aren't polar, each in its smallest cell, at chemical potentials midway between those of the film's equilibria with its two neighbouring solids. In rev-vdW-DF2's tests of this slab with Cl, CO and an adatom, a finer k-mesh than the energies' moved an energy of adsorption by up to 0.02 eV (2.5%), a wider cell (where the site was the same) by 0.009 eV (1.1%), and more held layers by 0.01 eV (1.2%), where the percentages are of those energies' mean size.", "method": "Plane-wave PAW DFT in our DFT code. rev-vdW-DF2 made the structures and vibrations, from starts that learned potentials proposed, and r²SCAN+rVV10, optB88-vdW and RPBE are single points on those structures. optB88-vdW is close kin to rev-vdW-DF2, so their agreement shows little, and RPBE has no dispersion, so it binds large fragments too weakly. A star marks what is adsorbed. Each fragment is alone in its cell on a clean face, where a film that grows is crowded and rough. Energies are electronic, with no zero-point energy unless they say so. The slab is Ni36Si72, with its lowest 54 atoms held, in a cell of 1.15 nm² by 30 Å, with a dipole correction. Its k-mesh is 2×2 shifted for structures and 3×3 shifted for energies, which are extrapolated from a Gaussian smearing of 0.2 eV. Each energy had a search for lower electronic states. rev-vdW-DF2's also tested for a magnet, and the other methods have spin only where it found one. Wavenumbers are with the slab held still, so by the reduced mass the stretch of a bond to one of its atoms is too low, by up to about half where that atom is much the lighter. Reactants and products are each at their lowest found, and apart, from runs that aren't among those timed here. For a metal complex that any cycle doses, a whole silane, H2, O2, O3 and N2O, that is only among the forms in which it lands from the gas. Free molecules and solids were relaxed in rev-vdW-DF2 too, in cells and meshes of their own, and each method has one cutoff for them and the slab. Atoms count as bonded within 1.22 times the sum of their covalent radii plus 0.1 Å, and hollows of different stacking aren't told apart.", "search": "The learned potential PET-MAD began 18 scans and 40 guesses with the bonds half made, and refined the lowest, which it also tried at 24 other places. Another learned potential climbed from 32 copies of the lowest tops. DFT tried 2 of the lowest paths, and a lower one may exist. Moves between sites and conformers are taken to be faster than the step. One calculator jumped between all these structures, which is the likely cause of any warning on its trajectory's energy.", "known_errors": ["Against 15 barriers of small molecules on Ru, Rh, Ir and NiAl, derived from measurements (three are those of functionals that match molecular beams, one of them RPBE), the mean absolute error was 0.41 eV (46% of the mean size) in rev-vdW-DF2, 0.50 (55%) in r²SCAN+rVV10, 0.35 (39%) in optB88-vdW and 0.16 (18%) in RPBE. On average rev-vdW-DF2 put the 7 from the gas 0.56 eV (77%) too low, the 5 splittings on the surface 0.29 eV (31%) too low and the 3 recombinations 0.28 eV (22%) too high. In rev-vdW-DF2, 29 differences between them of over 0.2 eV (0.87 on average) were 58% off, and 86% had the right sign. So rev-vdW-DF2 missed our pass mark (0.2 eV and 25%, with differences under 50% off and 85% right in sign). RPBE met it. Trends between faces are barely tested. No measured case had a halogen, a precursor or a large ligand, or was on Mo or a silicide.", "A random 162 steps were searched again on PET-MAD alone, about three times as hard and from another seed. In rev-vdW-DF2 its top was over 0.1 eV lower (about 14% of a typical barrier) in 24, and that much higher in 11. Only 10 of the lower ones were converged saddles that lead to the products, and those were at most 0.5 eV lower.", "As a test of the program alone, VASP made r²SCAN+rVV10 single points on the same structures for 1099 steps of smaller fragments without spin. Its barriers differed from our DFT code's by a mean 0.004 eV (0.6% of their mean size), and by at most 0.03."], "outcome": "The top is a saddle that was converged on DFT's forces, with a negative curvature along its mode. DFT relaxations from its two sides gave the structures before and after it. Those could stop at 0.05 eV/Å, so either may be a shelf and no true minimum.", "top_above_the_reactants_eV": {"rev-vdW-DF2": 0.96, "r²SCAN+rVV10": 1.08, "optB88-vdW": 1.0, "RPBE": 1.3, "range": "0.34 eV, 31% of their mean size (0.12 eV without RPBE)"}, "top_above_the_free_molecule_eV": {"rev-vdW-DF2": -0.2, "r²SCAN+rVV10": -0.24, "optB88-vdW": -0.26, "RPBE": 1.32, "range": "1.58 eV, 313% of their mean size (0.06 eV without RPBE)", "signs": "differ, but only by RPBE's"}, "reaction_energy_eV": {"rev-vdW-DF2": -0.85, "r²SCAN+rVV10": -0.95, "optB88-vdW": -0.86, "RPBE": -0.69, "range": "0.26 eV, 31% of their mean size (0.10 eV without RPBE)", "signs": "agree"}, "rates": {"about": "By transition-state theory, at kT/h over the highest in free energy of the top and the two sides, with no tunnelling, diffusion or count of equivalent paths. Where two fragments meet, a constant is per site, and is to be multiplied by both coverages. The adsorbate's atoms vibrate harmonically on a rigid slab, with imaginary modes and those under 50 cm⁻¹ raised to that, which understates the entropy of what is loosely bound.", "°C": [200, 300, 400], "forward": {"rev-vdW-DF2_zero_point_change_to_the_top_eV": -0.04, "rev-vdW-DF2_prefactor_over_the_top_at_300_°C_per_s": "1.4e+12", "log10_rate_constant_per_s": {"rev-vdW-DF2": [2.2, 4.0, 5.2], "r²SCAN+rVV10": [1.0, 3.0, 4.4], "optB88-vdW": [1.8, 3.6, 4.9], "RPBE": [-1.4, 1.0, 2.7], "range": [3.6, 3.0, 2.5], "range_without_RPBE": [1.2, 1.0, 0.8]}}, "backward": {"rev-vdW-DF2_zero_point_change_to_the_top_eV": -0.02, "rev-vdW-DF2_prefactor_over_the_top_at_300_°C_per_s": "2.4e+12", "log10_rate_constant_per_s": {"rev-vdW-DF2": [-6.7, -3.4, -1.0], "r²SCAN+rVV10": [-9.0, -5.2, -2.6], "optB88-vdW": [-7.2, -3.8, -1.3], "RPBE": [-8.5, -4.9, -2.3], "range": [2.3, 1.8, 1.6], "range_without_RPBE": [2.3, 1.8, 1.6]}}, "from_the_gas": {"about": "Of an ideal gas that is trapped at every collision, and then either leaves or takes this step, on 15 sites a nm².", "collisions_per_site_and_s_at_10_Pa": [6100.0, 5500.0, 5100.0], "log10_chance_per_collision": {"rev-vdW-DF2": [-5.2, -5.5, -5.6], "r²SCAN+rVV10": [-4.8, -5.2, -5.4], "optB88-vdW": [-4.6, -5.0, -5.2], "RPBE": [-21.4, -18.9, -17.0], "range": [16.8, 13.9, 11.8], "range_without_RPBE": [0.6, 0.5, 0.4]}}}, "in_rev-vdW-DF2": {"apart": {"SiCl3CH2CHCH2*": "C to 1 Si (×2)", "SiCl2CH2CHCH2*": "C to 1 Si (×2); Si to 1 Si", "Cl*": "Cl to 1 Si"}, "along_the_path": {"before": {"eV_against_the_top_on_the_structures_mesh": -0.93, "parting_Si9–Cl11_Å": 2.06, "bonded": "C to 1 Si (×2)"}, "top": {"eV_against_the_top_on_the_structures_mesh": 0.0, "parting_Si9–Cl11_Å": 2.31, "bonded": "C to 1 Si (×2); Si to 1 Si; Cl to 1 Si"}, "after": {"eV_against_the_top_on_the_structures_mesh": -1.53, "parting_Si9–Cl11_Å": 4.76, "bonded": "C to 1 Si (×2); Si to 1 Si; Cl to 1 Si"}}, "at_the_top": {"bonds_to_the_slab_Å": {"C1–Si(s)": [1.97], "C4–Si(s)": [1.97], "Si9–Si(s)": [2.64], "Cl11–Si(s)": [2.58]}, "own_bonds_Å": {"C1–C4": 1.57, "C4–C6": 1.55, "C6–Si9": 1.92, "Si9–Cl10": 2.09, "Si9–Cl11": 2.31, "Si9–Cl12": 2.14}, "bader_charge_e": -1.4, "bader_charges_e": {"C1": -0.61, "C4": -0.55, "C6": -0.63, "Si9": 2.35, "Cl10": -0.73, "Cl11": -0.64, "Cl12": -0.71}, "work_function_eV": {"clean": 4.74, "with_it": 5.24}, "largest_move_of_a_slab_atom_Å": 0.3, "wavenumbers_cm-1": "121i 39 53 76 85 121 148 174 208 224 230 242 305 402 407 441 506 533 629 661 741 834 981 1015 1088 1118 1153 1167 1235 1388 1390 2877 2905 2934 2965 2977", "structure_Å": "C1 0.00 0.00 1.78; H2 0.09 -1.07 2.01; H3 0.54 0.52 2.59; C4 -1.52 0.40 1.80; H5 -2.01 -0.35 2.44; C6 -1.84 1.79 2.41; H7 -2.23 1.66 3.44; H8 -2.63 2.32 1.84; Si9 -0.45 3.10 2.61; Cl10 -1.15 5.04 2.92; Cl11 1.84 3.09 2.28; Cl12 0.04 2.61 4.64; Si(s) 1.01 0.17 0.09; Si(s) -2.45 0.20 0.08; Si(s) -0.67 3.51 0.01; Si(s) 3.04 3.46 0.03"}}, "notes": ["SiCl3CH2CHCH2* is taken as it lands from the gas, with no full bond from its Si to the slab. A form with one may be much lower, and may be the one in which it lands on another face."], "run_times": ["a search for a fragment's poses with the learned potential PET-MAD (120 atoms): 1,495 s on 16 vCPUs (AMD EPYC).", "a search for a step's saddles with the learned potential PET-MAD (120 atoms): 2,247 s on 16 vCPUs (AMD EPYC).", "rev-vdW-DF2 search for a saddle and its ends in our DFT code, with the learned potential PET-MAD choosing the steps (120 atoms): 1,471 s on 16 vCPUs (AMD EPYC).", "rev-vdW-DF2 relaxation of a slab in our DFT code (108 atoms): 33 s on 16 vCPUs (AMD EPYC).", "rev-vdW-DF2 single point on a slab in our DFT code, with a search for lower electronic states, 3 runs (108 to 120 atoms): 26 to 366 s each on 16 vCPUs (AMD EPYC).", "r²SCAN+rVV10 single point on a slab in our DFT code, with a search for lower electronic states, 2 runs (108 to 120 atoms): 154 to 275 s each on 16 vCPUs (AMD EPYC).", "optB88-vdW single point on a slab in our DFT code, with a search for lower electronic states, 2 runs (108 to 120 atoms): 47 to 96 s each on 16 vCPUs (AMD EPYC).", "RPBE single point on a slab in our DFT code, with a search for lower electronic states, 2 runs (108 to 120 atoms): 34 to 60 s each on 16 vCPUs (AMD EPYC).", "searches for saddles and their ends with a learned potential, and not DFT (120 atoms): 25 s on one shared H100.", "rev-vdW-DF2 force constants of an adsorbate by finite differences in our DFT code, 2 runs (120 atoms): 861 to 1,078 s each on 16 vCPUs (AMD EPYC)."]}